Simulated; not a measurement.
{"formula": "Na2ScPuTe4", "space_group": "P2/m", "property": "magnetic ground state among collinear orders", "method": {"name": "r²SCAN+rVV10", "program": "dft", "known_error": "On compounds of Ce, Yb and the actinides in our tests, it told rightly whether a magnet has a net moment or is an antiferromagnet in 29 of 41, and gave moments to 30 of 43 that have no magnetic order."}, "notes": ["The moments are spins alone, and a site's is that within a sphere whose radius is about 0.4 of its atom's shortest bond.", "The values with spin–orbit coupling rest on a further run, with no atom moved and the spins started along c. All the others leave it out. A small change in an actinide's spin doesn't show that the coupling matters little.", "A partly filled 5f shell has several states in r²SCAN, and a calculation can end in one that is up to 0.1 eV per atom above the lowest, with another gap and another ranking of the magnetic orders.", "The moments on plutonium are the spins alone, without the orbital moment, which opposes the spin and is usually as large or larger. The real moments on plutonium, and their order, may be quite different, or they may vanish. With five 5f electrons plutonium's real moment is about 1 μB at most, and with six it is zero, so a larger spin here doesn't mean a larger real moment.", "With moments on an open 5f shell, the gap in r²SCAN+rVV10 was typically one to two thirds of HSE06's in our tests, both without spin–orbit coupling, which may narrow them."], "caution": "Some of these results are doubtful; see the notes after them.", "values": {"magnetic_order": "antiferromagnetic", "kind_of_order_is_decided_in_this_method": true, "net_moment_μB_per_formula_unit": 0.0, "site_moments_μB": {"Pu": [4.94, -4.94]}, "with_spin_orbit": {"sizes_of_spin_moments_μB": {"Pu": 4.77}}, "without_it_on_the_same_k_points": {"sizes_of_spin_moments_μB": {"Pu": 4.94}}}, "structure": {"cell": {"a": 7.613, "b": 4.35, "c": 7.783, "beta": 108.73}, "sites": [["Na", "1a", 0, 0, 0], ["Na", "1e", 0.5, 0.5, 0], ["Sc", "1f", 0, 0.5, 0.5], ["Pu", "1g", 0.5, 0, 0.5], ["Te", "2m", 0.2278, 0, 0.7267], ["Te", "2n", 0.2393, 0.5, 0.2652]], "relaxed_in": "r²SCAN+rVV10", "starting_structure": "a calculated one from the Alexandria database"}, "ground_state": {"method": "r²SCAN+rVV10", "program": "dft", "energy_above_hull_meV_per_atom": 13}, "notes_on_the_results": {"notes": ["By their coarse meshes of k-points, the list's energies can be several meV off.", "Spins are opposed in all of the Pu–Pu pairs at 4.35 Å. The spins form alternating (110) layers, 3.7 Å apart.", "This is the lowest state found from 11 collinear starts. The list's distances and energies, per Pu, are from rougher runs with fewer k-points, on the structure relaxed from parallel spins. With the two compared states relaxed and with the full k-points, this state lies 9.5 meV per Pu below parallel spins. The list leaves out further states, from −4.9 up."]}}